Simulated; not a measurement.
{"property": "capture of carriers at a defect's level", "host": "α-quartz SiO₂", "formula": "SiO2", "space_group": "P3_221", "defect": "C on a site of O next to a vacancy of O", "symbol": "C_O–v_O", "level": "(+3/+2)", "method": "Every value is calculated by DFT, and not measured, in our plane-wave PAW DFT code. Each is under its method's name: the screened hybrid HSE06; DD-r²SCAN, which is r²SCAN with a share of 1/ε∞ = 0.417 of unscreened exact exchange; the middle-range hybrid HISS; or plain r²SCAN, whose gap is too narrow. The cell has 144 sites, on r²SCAN's lattice, with one mean-value k-point and smooth cutoffs centred on 510 eV (HSE06 and HISS) and 540 eV (DD-r²SCAN and r²SCAN). Each charge's start came from a search of many sites, shapes and spins in r²SCAN and HSE06, on an earlier build. HSE06 relaxed those starts. To find two states that a downhill path joins, one charge's structure is then given the other charge and relaxed. Each method relaxed both states at those spins, and followed each along the line through the minima, with closed shells kept unpolarised. Lower electronic states were searched for at both minima's structures, and not at the other points. The points take a looser SCF tolerance than the default, which moved a test's energy by under 0.2 meV. Where the carrier leaves its orbital on the defect, the difference of the two curves is extended as a straight line. Levels have Kumagai and Oba's correction (Phys. Rev. B 89, 195205), and count from that method's own band edges. The ions beyond the cell are added, as a second vibration that a point charge displaces, to the relaxation energies, Huang–Rhys factors, light, barriers and cross-sections. Cross-sections follow Alkauskas, Yan and Van de Walle (Phys. Rev. B 90, 075202), on each method's anharmonic curves. All take HSE06's electron–phonon coupling with the bands within 26 meV of the edge, uncorrected for the cell's charge, and a point charge's Sommerfeld factor at HSE06's harmonic mean mass. That analysis is by our own code. There is no spin–orbit coupling, dispersion term, vibrational entropy or narrowing of the gap by vibrations.", "lab_check": {"result": "This kind missed most of the marks that were set before it was compared with measurements. Only its levels passed. The figures are HSE06's, mostly for Si, Ge and GaN, and no gate oxide or silicon nitride was checked.", "levels": "Passed in HSE06 and DD-r²SCAN, and missed in the other two. 55 of 57 were found, and missed by 0.13 eV on average (10% of the gap), and by up to 0.67. DD-r²SCAN's missed by 0.13, HISS's by 0.18 and r²SCAN's by 0.28. Differences within a host missed by 0.14 eV, which is 90% of their mean size, though those over 0.2 eV had the right sign in 93% of pairs. The only three in oxides (Ga₂O₃ and ZnO) were all about 0.4 eV too shallow (34 to 71% of their depth). HSE06's gaps of GaN and AlN are 8% too narrow, and the other hybrids' 5 to 16% too wide. Oxides' gaps may be further off.", "relaxation_energies": "Missed. 20 were too large by 0.17 eV on average (53% of the measured mean), as an offset and not a factor, and the other hybrids' were larger still. In GaN about 0.07 eV of that comes from how the measured ones are defined. Changes within a host were good to 28%, and those over 0.1 eV had the right sign in 96% of pairs. Ten phonon energies were 37% too low, largely as they leave out the ions beyond the cell.", "light": "Missed. All 16 energies were too low, by 0.45 eV on average (17%; DD-r²SCAN's missed by 12% and HISS's by 11%) and by up to 1.3 in ZnO, though changes over 0.2 eV within a host all had the right sign. Ten widths in GaN were within 11% on average, but their order was unreliable.", "cross_sections": "Missed badly. 30 of 44 got a value. The 16 that release under three times their relaxation energy were off by a median factor of 10, and by up to 10⁵. The other 14 were off by a median factor of about 6,000, and by up to 10¹⁰ or more, nearly all too low, as were all 7 at attractive centres.", "barriers": "Missed. The cross-sections' own had a value for only 11, which missed by 0.02 eV on average, or as much as their size. Of the 16 classical barriers on the curves, 8 were under 0.1 eV, and the rest were 0.12 to 2.3 eV. So a high barrier or a small cross-section here doesn't show that the real capture is slow."}, "known_error": "A random sample, of 69 levels of 25 defects, was repeated in HSE06 in a cell about twice as large, at one k-point. In gaps over 2 eV the levels moved by 0.3% of the gap on average, the relaxation energies by 1.5% of their mean and the barriers by 5% of theirs. In narrower gaps those were 1.3%, 7% and 27%, the last mostly in a few cases. Cross-sections typically moved under twofold, but at worst by over 10⁵ (in Ge). By the later, fuller set of those repeats, about one in nine distances between the minima, and one in seven Huang–Rhys factors, moved by 10% or more. Searching 26 crossings in all coordinates changed their barriers by about 20% of their mean, and lowered 5 by over 0.1 eV. In a small cell, VASP's HSE06 repeated 172 sums of the two relaxation energies to 0.3% of their mean in the wider gaps, and to 0.5% in the narrower. In one more it ended in another electronic state, and was 55% higher. A barrier that rests on an extended curve is rough. Searching 61 defects again, with three times the random moves, found a lower state at 7 of their 183 stable charges (4%).", "definitions": "Q is the mass-weighted distance along the straight line from the higher charge's minimum (x = 0) to the lower's (x = 1). A charge's relaxation energy is its energy at the other's structure above its own minimum. Its phonon energy is from the cell's curvature along Q about that minimum, and its Huang–Rhys factor counts the phonons in its relaxation. A barrier on the curves is the least classical energy at which the two states meet, with the carrier at its band's edge. Tunnelling or a crossing off the line can make a real activation energy far lower, and a repulsive centre's field adds to it. Marcus's is (released − λ)²/4λ, for the mean relaxation energy λ, where the two are within twofold. A capture is inverted if it releases more than the final charge's relaxation energy. Light's energies are vertical ones, between the level and that band's edge. They're given where they lie in the gap and both charges keep the carrier on the defect, and don't show that it glows. A width is at half height, for a Gaussian. It takes one vibration along the line for all those in the cell, and so is narrower than they would give wherever soft and stiff ones both take part. A cross-section is for direct capture by many phonons alone, into one final structure, and is the coefficient over √(3kT/m), with the density-of-states mass. It leaves out capture through excited or hydrogen-like states, other vibrations, Auger capture and light, so a real one can be far larger. The carrier is taken to be in its band, though many oxides trap holes by themselves. A host's atom between the sites, with an empty site beside it, has sometimes just swung aside by about 1 Å, with its bonds whole. A small v is a vacancy.", "notes_with_values_in_HSE06_unless_they_name_another_method": ["Some of these results are doubtful; see the notes after them."], "band_gap_eV": {"HSE06": 7.82, "DD-r²SCAN": 10.58, "HISS": 8.97, "r²SCAN": 6.61}, "level_above_valence_band_eV": {"HSE06": 2.34, "DD-r²SCAN": 3.97, "HISS": 3.01, "r²SCAN": 1.43}, "distance_between_the_minima_u½Å": {"HSE06": 9.96, "DD-r²SCAN": 11.51, "HISS": 11.08, "r²SCAN": 9.26}, "longest_move_of_an_atom_Å": {"HSE06": 1.0, "DD-r²SCAN": 1.05, "HISS": 1.03, "r²SCAN": 1.0}, "part_of_each_relaxation_energy_from_ions_beyond_the_cell_eV": 0.33, "states": [{"charge": 3, "net_spin_μB": 1, "structure_in_HSE06": "One Si lies between the sites, with 3 O at 1.57 to 1.85 Å and 1 C at 1.86 Å. One Si lies between the sites, with 3 O at 1.57 to 1.80 Å and 1 C at 1.83 Å. One C lies 0.73 Å from a 2-fold site of O, with 1 O at 1.39 Å and 2 Si at 1.83 to 1.86 Å. A 2-fold site of O is empty, 3.60 Å from the Si, 2.95 Å from the Si and 3.31 Å from the C. A 4-fold site of Si is empty, 1.23 Å from the Si, 2.82 Å from the Si and 1.10 Å from the C. A 4-fold site of Si is empty, 3.19 Å from the Si, 1.34 Å from the Si and 2.13 Å from the C.", "relaxation_energy_eV": {"HSE06": 2.47, "DD-r²SCAN": 2.5, "HISS": 2.6, "r²SCAN": 2.21}, "phonon_energy_meV": {"HSE06": 39, "DD-r²SCAN": 38, "HISS": 38, "r²SCAN": 41}, "Huang_Rhys_factor": {"HSE06": 58.0, "DD-r²SCAN": 60.0, "HISS": 62.0, "r²SCAN": 49.0}}, {"charge": 2, "net_spin_μB": 0, "structure_in_HSE06": "One Si lies between the sites, with 3 O at 1.59 to 1.81 Å and 1 C at 1.80 Å. One C lies 0.72 Å from a 2-fold site of O, with 2 Si at 1.76 to 1.80 Å and 1 O at 1.98 Å. A 2-fold site of O is empty, 3.06 Å from the Si and 3.28 Å from the C. A 4-fold site of Si is empty, 1.45 Å from the Si and 2.05 Å from the C. The two empty sites are 1.62 Å apart. Those two atoms are 1.80 Å apart.", "relaxation_energy_eV": {"HSE06": 2.05, "DD-r²SCAN": 2.27, "HISS": 2.14, "r²SCAN": 2.13}, "phonon_energy_meV": {"HSE06": 28, "DD-r²SCAN": 27, "HISS": 27, "r²SCAN": 31}, "Huang_Rhys_factor": {"HSE06": 63.0, "DD-r²SCAN": 74.0, "HISS": 69.0, "r²SCAN": 61.0}}], "electron_capture": {"reaction": "C_O–v_O(+3) + e⁻ → C_O–v_O(+2)", "centre": "attractive", "energy_released_eV": {"HSE06": 5.48, "DD-r²SCAN": 6.61, "HISS": 5.96, "r²SCAN": 5.18}, "barrier_on_the_curves_eV": {"HSE06": "over 2.5", "DD-r²SCAN": "over 2.5", "HISS": "over 2.5", "r²SCAN": "over 2.5"}, "Marcus's_barrier_eV": {"HSE06": 1.15, "DD-r²SCAN": 1.87, "HISS": 1.36, "r²SCAN": 1.04}, "emitted_light_eV": {"HSE06": 3.43, "DD-r²SCAN": 4.34, "HISS": 3.82, "r²SCAN": 3.05}, "its_width_at_0_K_eV": {"HSE06": 0.53, "DD-r²SCAN": 0.53, "HISS": 0.53, "r²SCAN": 0.53}, "absorbed_light_that_frees_the_carrier_eV": {"DD-r²SCAN": 9.12, "HISS": 8.56}, "doubts_on_the_cross_section": "An attractive centre often captures much faster through its hydrogen-like states.", "direct_multiphonon_cross_section_at_300_K_cm²": {"HSE06": "under 1e-24", "HISS": "under 1e-24", "r²SCAN": "under 1e-24"}, "in_HSE06": {"coupling_eV_per_u½Å": 0.019, "coupling_taken_at": "C_O–v_O(+2)", "Sommerfeld_factor_at_300_K": 76.0}}, "hole_capture": {"reaction": "C_O–v_O(+2) + h⁺ → C_O–v_O(+3)", "centre": "repulsive", "energy_released_eV": {"HSE06": 2.34, "DD-r²SCAN": 3.97, "HISS": 3.01, "r²SCAN": 1.43}, "barrier_on_the_curves_eV": {"HSE06": 0.01}, "Marcus's_barrier_eV": {"HSE06": 0.0, "DD-r²SCAN": 0.26, "HISS": 0.04, "r²SCAN": 0.06}, "emitted_light_eV": {"DD-r²SCAN": 1.46, "HISS": 0.41}, "its_width_at_0_K_eV": {"DD-r²SCAN": 0.5}, "absorbed_light_that_frees_the_carrier_eV": {"HSE06": 4.4, "DD-r²SCAN": 6.24, "HISS": 5.16, "r²SCAN": 3.55}, "no_cross_section": "No usable electron–phonon coupling was obtained."}, "agreement_between_methods": {"the_level_lies": {"in the gap's lower half": "HSE06, DD-r²SCAN, HISS and r²SCAN"}, "the_lower_barrier_on_the_curves_is": {"the hole's": "HSE06, DD-r²SCAN, HISS and r²SCAN"}, "the_electron's_capture_is": {"inverted": "HSE06, DD-r²SCAN, HISS and r²SCAN"}, "the_hole's_capture_is": {"not inverted": "HSE06 and r²SCAN", "inverted": "DD-r²SCAN and HISS"}, "range_of_λ_among_the_hybrids_as_percent_of_its_mean": 6}, "atoms_in_HSE06": {"orbital_that_takes_the_carrier": "By Löwdin's projections at x = 0.44 and one k-point, which can make like atoms differ, it has 73% on C1 (mostly p) and 10% on O1 (mostly p), and 0% on the half of the atoms that is furthest from the defect.", "bonds_and_near_distances_that_change_most_Å_from_+3_to_+2": ["Si2–O7 1.852 → 3.315", "Si2–O1 2.562 → 1.692", "O1–C1 1.385 → 1.980", "O7–Si5 1.788 → 1.622", "Si4–O7 1.767 → 1.615", "Si2–C1 1.864 → 1.756", "Si1–Si3 4.906 → 5.013"], "shortest_distances_between_a_vacancy's_neighbours_Å": ["Si–Si 4.91 → 5.01 (3.06 in the perfect crystal)"], "columns": "atom | place at x = 0, in Å from the defect's middle | move to x = 1, in Å | moments at x = 0 and 1, in μB | Bader charges likewise", "nearest_atoms": ["Si1 | -1.60 -0.23 -0.19 | -0.12 -0.02 -0.05 | 0.07 0.00 | 3.23 3.20", "C1 | -0.02 0.32 -0.93 | -0.13 -0.47 -0.18 | 0.60 0.00 | -0.87 -1.59", "Si2 | 1.59 1.02 -0.32 | -0.69 0.22 -0.69 | 0.06 0.00 | 3.19 3.25", "O1 | -0.23 1.00 -2.12 | -0.12 0.55 0.02 | 0.17 0.00 | -1.36 -1.49", "O2 | 2.54 1.12 -1.57 | -0.21 0.05 -0.11 | 0.00 0.00 | -1.67 -1.68", "O3 | -1.94 0.36 1.23 | -0.09 0.05 -0.05 | 0.02 0.00 | -1.67 -1.68", "O4 | -1.85 -1.79 -0.21 | -0.22 -0.02 0.08 | 0.01 0.00 | -1.67 -1.66", "O5 | 1.05 2.37 0.36 | -0.23 -0.04 -0.20 | 0.02 0.00 | -1.66 -1.67", "O6 | -2.64 0.60 -1.40 | -0.07 0.08 -0.03 | 0.00 0.00 | -1.69 -1.70", "O7 | 2.81 0.49 0.97 | 0.33 -0.13 0.30 | 0.00 0.00 | -1.69 -1.68", "Si3 | 0.59 -3.51 2.73 | 0.17 0.06 0.00 | 0.00 0.00 | 3.28 3.28", "Si4 | 4.01 -0.74 0.53 | 0.11 -0.05 0.14 | 0.00 0.00 | 3.33 3.35", "Si5 | 3.04 1.48 2.43 | 0.07 -0.06 0.06 | 0.00 0.00 | 3.33 3.35"]}, "curves_in_HSE06": {"columns": "x | Q in u½Å | the cell's energy in eV above its own minimum, of C_O–v_O(+3) | of C_O–v_O(+2). Brackets mark a point that the curve leaves out, as one charge's electrons are changing their state there or before it, and a dash one that wasn't obtained.", "points": ["-0.29 | -2.92 | 2.680 | 5.358", "-0.24 | -2.36 | 1.463 | 4.006", "-0.17 | -1.70 | 0.640 | 2.996", "-0.12 | -1.17 | 0.261 | 2.438", "0.00 | 0.00 | 0.000 | 1.719", "0.11 | 1.11 | 0.141 | 1.376", "0.22 | 2.21 | 0.453 | 1.185", "0.33 | 3.32 | 0.820 | 1.050", "0.44 | 4.43 | 1.168 | 0.913", "0.56 | 5.53 | 1.452 | 0.741", "0.67 | 6.64 | 1.658 | 0.527", "0.78 | 7.75 | 1.804 | 0.293", "0.89 | 8.85 | 1.937 | 0.091", "1.00 | 9.96 | 2.133 | 0.000", "1.15 | 11.41 | 2.668 | 0.242", "1.22 | 12.17 | 3.170 | 0.634", "1.31 | 13.07 | 4.067 | 1.440", "1.40 | 13.93 | 5.315 | 2.645"]}, "host_crystal": {"primitive_cell_Å": ["4.9192 0.0000 0.0000", "-2.4596 4.2602 0.0000", "0.0000 0.0000 5.4160"], "supercell_matrix": [[-2, 1, 0], [-2, -3, 0], [2, 1, 2]], "nearest_image_Å": 13, "means_over_directions_in_r²SCAN": {"optical_permittivity": 2.4, "static_permittivity": 4.5, "mean_longitudinal_optical_phonon_meV": 124}, "masses_of_one_band_and_valley_in_HSE06": {"electron": {"density_of_states": 0.49, "harmonic_mean": 0.49}, "hole": {"density_of_states": 4.2, "harmonic_mean": 3.0}}}, "notes_on_the_results": {"notes_with_values_in_HSE06_unless_they_name_another_method": ["C_O–v_O(+3) is never the lowest charge if another defect of the same atoms counts at +2 (a negative U), by at least 0.13 eV: +4 and +2 are equal at 0.45 eV from the valence band's edge.", "This C_O–v_O(+2) lies 2.03 eV above the lowest that was found at that charge, which is no longer the defect as it's named. The level between the two charges' lowest states is at 0.32 eV from the valence band's edge.", "At its own structure C_O–v_O(+2) has a lower electronic state than the one whose values are given: by 0.14 eV in DD-r²SCAN (net spin 0 μB), 0.05 eV in HISS (net spin 0 μB) and 0.06 eV in r²SCAN (net spin 0 μB).", "In the search for starts this pair at +3 lay above its separated parts at every Fermi level, so there it isn't bound, and would last only while they can't move.", "In HSE06, DD-r²SCAN, HISS and r²SCAN the charge correction of C_O–v_O(+3) is large or fits poorly, so the level is less sure.", "In HSE06 and r²SCAN the bound on the electron's barrier holds only on this straight line. Two parabolas with the mean relaxation energy would cross at under half that height, so a bent path may be far lower.", "In HSE06, DD-r²SCAN, HISS and r²SCAN an atom moves by over 0.6 Å, so one straight vibration describes the change only roughly.", "In DD-r²SCAN and HISS the charge correction of C_O–v_O(+2) is large or fits poorly, so the level is less sure.", "In DD-r²SCAN an atom ended over 0.25 Å from its start, so the values are for another structure than HSE06's.", "A level that involves a strongly relaxed state can depend on the cell. "]}, "run_times": ["HSE06 relaxation and search for lower electronic states in our DFT code, 4 runs (143 atoms): 18 to 53 s each on one H100.", "HSE06 in our DFT code: both charges' relaxations, the points of both curves, and the searches for lower electronic states (143 atoms): 186 s on one H100.", "HSE06 relaxation of the perfect supercell, and band edges in the primitive cell, in our DFT code (144 atoms): 15 s on one H200.", "HSE06 electron–phonon couplings with the band edges in our DFT code (143 atoms): 107 s on one H100.", "DD-r²SCAN in our DFT code: both charges' relaxations, the points of both curves, and the searches for lower electronic states (143 atoms): 371 s on one H100.", "DD-r²SCAN relaxation of the perfect supercell, and band edges in the primitive cell, in our DFT code (144 atoms): 14 s on one H200.", "HISS in our DFT code: both charges' relaxations, the points of both curves, and the searches for lower electronic states (143 atoms): 316 s on one H100.", "HISS relaxation of the perfect supercell, and band edges in the primitive cell, in our DFT code (144 atoms): 24 s on one H200.", "r²SCAN in our DFT code: both charges' relaxations, the points of both curves, and the searches for lower electronic states (143 atoms): 1,481 s on 32 vCPUs (AMD EPYC 9755).", "r²SCAN relaxation of the perfect supercell, and band edges in the primitive cell, in our DFT code (144 atoms): 10 s on 32 vCPUs (AMD EPYC)."]}